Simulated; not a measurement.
{"formula": "RbGeBr2Cl", "space_group": "P4/mmm", "property": "Bader charges", "method": {"name": "r²SCAN+rVV10, with Bader's analysis of the density", "program": "our DFT code", "known_error": "In our tests on over 100 crystals, our DFT code's and VASP's mean charges of an element differed by 0.01 e in the median, and by about 0.3 e at most, in perchlorates, where our DFT code's match a calculation with all the electrons."}, "notes": ["A Bader charge is not an oxidation state: in a salt it's usually smaller, and in an alloy it also counts how the atoms share the space.", "Our own script averages the atoms' charges, and gives any maximum of the density on a bond between two like atoms of a non-metal or metalloid to those atoms."], "caution": "The crystal's structure or ground state is in some doubt; see the notes after the results.", "structure": {"cell": {"a": 5.464, "c": 5.173}, "sites": [["Rb", "1a", 0, 0, 0], ["Ge", "1d", 0.5, 0.5, 0.5], ["Br", "2e", 0, 0.5, 0.5], ["Cl", "1c", 0.5, 0.5, 0]], "relaxed_in": "r²SCAN+rVV10", "starting_structure": "a calculated one from the Alexandria database"}, "values": {"mean_charges_e": {"Rb": 0.89, "Ge": 1.06, "Br": -0.63, "Cl": -0.69}, "mean_basin_volumes_Å3": {"Rb": 30.8, "Ge": 16.0, "Br": 37.6, "Cl": 32.4}}, "ground_state": {"method": "r²SCAN+rVV10", "program": "our DFT code", "energy_above_hull_meV_per_atom": 38, "magnetic_order": "none"}, "notes_on_the_results": {"notes": ["The remaining notes are on the crystal's structure and ground state.", "In r²SCAN+rVV10, a gap as narrow as this crystal's is often half the real one, or less."]}, "run_times": {"this_property": ["Our DFT code, r²SCAN+rVV10 single point with Bader charges (5 atoms, 250 k-points): 10 s on 4 vCPUs (Intel Xeon)."]}}